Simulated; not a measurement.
{"formula": "BaWO4", "space_group": "P2_1/m", "property": "band gap", "method": {"name": "HSE06, without phonons or spin–orbit coupling, but for the values that name the coupling", "program": "dft", "known_error": "In our tests on 25 oxides of early transition metals to which it gave 2 to 4 eV, HSE06 missed the measured gap, mostly an edge of absorption, by 0.4 eV on average, and was usually too wide."}, "notes": ["The change that spin–orbit coupling makes to the gap is from HSE06 made self-consistent with it."], "structure": {"cell": {"a": 4.336, "b": 5.689, "c": 7.541, "beta": 105.26}, "sites": [["Ba", "2e", 0.3186, 0.25, 0.6908], ["W", "2e", 0.1696, 0.25, 0.1836], ["O", "2a", 0, 0, 0], ["O", "2e", 0.5718, 0.25, 0.167], ["O", "4f", 0.1888, 0.0237, 0.3563]], "relaxed_in": "r²SCAN", "starting_structure": "a calculated one from the Materials Project"}, "values": {"band_gap_eV": 3.9, "gap_type": "direct", "valence_top_at": "Γ", "conduction_bottom_at": "Γ", "least_direct_gap_eV": 3.9, "band_gap_with_spin_orbit_eV": 3.83, "least_direct_gap_with_spin_orbit_eV": 3.83}, "ground_state": {"method": "r²SCAN", "program": "dft", "energy_above_hull_meV_per_atom": 85, "band_gap_eV": 2.91, "band_gap_with_spin_orbit_eV": 2.83, "magnetic_order": "none"}, "notes_on_the_results": {"notes": ["The remaining notes are on the crystal's structure and ground state.", "The crystal lies 85 meV per atom above another structure of this formula, one from the Materials Project in space group I4_1/a."]}, "run_times": {"this_property": ["HSE06 single point with band energies (12 atoms, 48 k-points, bands at 4 k-points): 25 s on 16 vCPUs (AMD EPYC).", "HSE06 single point (12 atoms, 24 k-points): 10 s on 16 vCPUs (AMD EPYC).", "HSE06+SOC single point (12 atoms, 24 k-points): 41 s on 16 vCPUs (AMD EPYC).", "Together these used 20 vCPU-minutes."]}}